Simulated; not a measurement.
{"formula": "WO2(TeO3)", "space_group": "Cc", "property": "band gap", "method": {"name": "HSE06, without phonons or spin–orbit coupling, but for the values that name the coupling", "program": "dft", "known_error": "In our tests on 25 oxides of early transition metals to which it gave 2 to 4 eV, HSE06 missed the measured gap, mostly an edge of absorption, by 0.4 eV on average, and was usually too wide."}, "notes": ["The change that spin–orbit coupling makes to the gap is from HSE06 made self-consistent with it.", "Coordinates of k are in the reciprocal axes of the conventional cell."], "structure": {"cell": {"a": 8.432, "b": 6.628, "c": 7.568, "beta": 110.94}, "sites": [["W", "4a", 0, 0.0067, 0], ["Te", "4a", 0.0165, 0.4672, 0.7432], ["O", "4a", 0.0249, 0.2836, 0.5506], ["O", "4a", 0.2176, 0.0424, 0.0532], ["O", "4a", 0.2494, 0.446, 0.8841], ["O", "4a", 0.4468, 0.2216, 0.3912], ["O", "4a", 0.4859, 0.4298, 0.7228]], "relaxed_in": "r²SCAN", "starting_structure": "a calculated one from the Alexandria database"}, "values": {"band_gap_eV": 3.6, "gap_type": "indirect", "valence_top_at": "Γ", "conduction_bottom_at": "zone-boundary point k = (1, 0, 0)", "least_direct_gap_eV": 3.7, "least_direct_gap_at": "Γ", "band_gap_with_spin_orbit_eV": 3.57, "least_direct_gap_with_spin_orbit_eV": 3.66}, "ground_state": {"method": "r²SCAN", "program": "dft", "energy_above_hull_meV_per_atom": 47, "band_gap_eV": 2.74, "band_gap_with_spin_orbit_eV": 2.71, "magnetic_order": "none"}, "run_times": {"this_property": ["HSE06 single point with band energies, 2 runs (14 atoms): 16 s (18 k-points, bands at 1 k-point) and 39 s (48 k-points, bands at 4 k-points) on 16 vCPUs (AMD EPYC).", "HSE06+SOC single point with band energies (14 atoms, 18 k-points, bands at 1 k-point): 2.2 min on 16 vCPUs (AMD EPYC).", "Together these used 51 vCPU-minutes."]}}